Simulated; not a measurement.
{"formula": "Mg3AuSn", "space_group": "Pmma", "property": "optical response and colour of a metal", "method": {"name": "r²SCAN", "program": "dft", "known_error": "In our tests on 21 metals, its reflectance near 633 nm missed the measured one by 4 percentage points in the median, but by 19 to 28 in copper, TiN and AuAl₂, and in an earlier test by 38 in VN."}, "notes": ["The spectrum is that of independent particles, without local fields or spin–orbit coupling. The free electrons' damping isn't calculated, but taken as 0.1 eV. The transitions between bands are smeared by 0.1 eV, and their lifetimes, which would smooth peaks and dips, are left out.", "A reflectance is a flat surface's at normal incidence, and the colour is that of its mirror reflection in daylight. They and ε are means over polarisations. The film is free-standing and has that mean ε, and the sunlight is AM1.5G. The sphere is far smaller than the wavelength, and a value for a range is a mean over photon energy. The dip is the lowest clear local minimum from 390 to 750 nm, and its place is only rough.", "r²SCAN puts the filled d bands of Au too high, so any transitions from them begin too low, in a true metal by some tenths of an eV.", "The lowest plasmon is taken as the first energy at which ε₁ rises through zero with an ε₂ under 2, or under 5 if that zero is sharp. The strongest peak of energy loss can lie far higher. Over 8 eV ε₁ often grazes zero, so the plasmon can be many eV wide, and another zero could have counted. Its energy hasn't been tested against measurement."], "values": {"unscreened_plasma_energy_of_free_electrons_eV": 6.88, "least_unscreened_plasma_energy_over_polarisations_eV": 5.17, "polarisation_of_plasmon_and_onset": "along b", "lowest_plasmon_eV": 11.01, "interband_onset_eV": null, "reflectance_percent": {"450 nm": 76, "550 nm": 74, "633 nm": 72, "650 nm": 71}, "permittivity_at_633_nm": {"ε1": -13, "ε2": 30}, "dip_in_reflectance": {"wavelength_nm": 740, "reflectance_percent": 67}, "interband_ε2": {"0.5 eV": 73, "0.75 eV": 37, "1 eV": 27, "1.25 eV": 24, "1.5 eV": 19, "2 eV": 29, "3 eV": 9.1, "5 eV": 2.6}, "plasmonic_quality_−ε1/ε2_at_633_nm": 0.44, "colour_CIELAB": {"L*": 89, "a*": -2, "b*": -2, "C*": 3}, "sunlight_absorbed_by_an_opaque_piece_percent": 24, "daylight_through_a_10_nm_film_percent": 15, "width_of_hyperbolic_range_eV": 0.0, "absorption_of_a_small_sphere_in_water_um2_per_um3": {"400 to 700 nm": 9.5, "700 to 1350 nm": 3.5}, "mean_interband_ε2_from_800_to_2500_nm": 32}, "structure": {"cell": {"a": 8.924, "b": 3.131, "c": 7.734}, "sites": [["Mg", "2e", 0.25, 0, 0.0703], ["Mg", "4i", 0.0445, 0, 0.7067], ["Au", "2b", 0, 0.5, 0], ["Sn", "2f", 0.25, 0.5, 0.4517]], "relaxed_in": "r²SCAN", "starting_structure": "a calculated one from the Alexandria database"}, "ground_state": {"method": "r²SCAN", "program": "dft", "energy_above_hull_meV_per_atom": 109, "magnetic_order": "none"}, "notes_on_the_results": {"notes": ["The free electrons' plasma energy is 6.88 eV (5.9 along a, 9.0 along b and 5.2 along c). The plasmon is given for light polarised along b, where the crystal conducts best. With the transitions between bands, the lowest plasmon lies at 11.01 eV, where that polarisation's ε₁ rises through zero and ε₂, with the free electrons' part, is 0.55.", "Up to 8 eV, the mean ε₂ of the transitions between bands has a local peak of 29 at 2.0 eV. For light polarised along b, the ε₂ of the transitions between bands is already over 1 at 0.3 eV, the lowest energy that is looked at, so no onset is given. A clear window, in which it stays under 1 just above the plasmon, is looked for only where the plasmon lies under 5 eV.", "At 633 nm, by axis, ε is −9.5 + 38i along a, −18 + 13i along b and −12 + 39i along c. Depending on the polarisation, it reflects 68% along a, 78% along b and 69% along c, a contrast of 10 points.", "The absorption of a small sphere of it in water has no strong, clear peak between 0.5 and 5 eV, but rises to 196 μm² per μm³ by 5 eV. The sphere's plasmon needs ε₁ near −3.5 and a small ε₂.", "From 1.68 eV to 1.75 eV, ε₁ is negative for one polarisation and positive for another. But to count as hyperbolic it has to be larger in size than ε₂ in both, and no such range is 0.05 eV wide. Within that stretch it comes nearest at 1.72 eV, where ε is 0.28 + 30i along a, −26 + 16i along b and −1.8 + 29i along c."]}, "run_times": {"this_property": ["r²SCAN single point with independent-particle optics (10 atoms, 288 k-points, 144-point k-mesh for the optics, 127 bands, k·p interpolation between the k-points): 2.2 min on 4 vCPUs (AMD EPYC)."]}}